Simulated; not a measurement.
{"formula": "SrPd2Si2", "space_group": "I4/mmm", "property": "surface energy and work function", "of": {"face": "(0 0 1)", "termination": "half a plane of Sr, with Si at 1.26 Å beneath it as cut"}, "method": {"name": "r²SCAN on a slab", "program": "dft", "known_error": "In our r²SCAN tests, work functions were 0.2 eV too low on average and up to 0.7 (37 faces of 16 crystals), and five elements' mean surface energies within 21% of measurement; compounds' are untested."}, "notes": ["The surface stress is rough: in our test on one face of a metal, it went from 0.8 to 1.9 N/m with the mesh and the thickness.", "The cut leaves half of one plane on each side, and a face that ends in a whole plane can have very different values.", "The cut breaks 21.5 Sr–Pd (3.29 Å), 21.5 Sr–Si (3.30 Å) and 5.4 Si–Si (2.52 Å) bonds per nm², for the two new faces together.", "The slab is bare and stoichiometric. A learned potential (PET-OMat) chose its cut and starting positions, from which r²SCAN relaxed it. A reconstruction may have been missed, and no other thickness was tried."], "values": {"surface_energy_J_per_m2": 1.14, "work_function_eV": 1.62, "tensile_surface_stress_averaged_over_directions_N_per_m": 0.5, "outer_atoms_move_out_from_slab_middle_A": {"Sr": -0.14}}, "structure": {"cell": {"a": 4.313, "c": 9.949}, "sites": [["Sr", "2a", 0, 0, 0], ["Pd", "4d", 0, 0.5, 0.25], ["Si", "4e", 0, 0, 0.3733]], "relaxed_in": "r²SCAN", "starting_structure": "a calculated one from the Materials Project", "slab": {"atoms": 30, "thickness_A": 14.9, "surface_cell": {"a": 6.1, "b": 6.1, "gamma": 90.0}}}, "ground_state": {"method": "r²SCAN", "program": "dft", "energy_above_hull_meV_per_atom": 0, "magnetic_order": "none"}, "notes_on_the_results": {"notes": ["Another cut of this face gives 1.15 J/m², as the mean of its two sides."]}, "run_times": {"this_property": ["The learned potential PET-OMat, first guess at the structure, which DFT may not use (5 atoms): 11 s on 4 vCPUs (AMD EPYC).", "The learned potential PET-OMat, screening and relaxations of candidate slabs, 3 runs (at most 112 atoms): from 25 s (1 face) to 2.6 min (13 faces) on 16 vCPUs, summing to 3.5 min.", "r²SCAN relaxation in a fixed cell, 5 runs (cell with vacuum): from 13 s (15 atoms, 81 k-points, 4 steps) to 59 s (40 atoms, 35 k-points, 5 steps) on 16 vCPUs (AMD EPYC), summing to 3.4 min.", "r²SCAN single point, 6 runs: from 18 s (10 atoms, 1,134 k-points) to 94 s (40 atoms, 70 k-points, cell with vacuum) on 16 vCPUs (AMD EPYC), summing to 4.9 min.", "r²SCAN single point, 4 runs: from 34 s (5 atoms, 2,366 k-points) to 60 s (5 atoms, 2,275 k-points) on 4 vCPUs (AMD EPYC), summing to 2.9 min.", "Together these used 3.4 vCPU-hours.", "These runs were for 5 cuts of its faces together."]}}